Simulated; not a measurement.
{"formula": "KLiMn2Si4O12", "space_group": "C2/m", "property": "magnetic ground state among collinear orders", "method": {"name": "r²SCAN+U (U = 1.7 eV on Mn)", "program": "dft", "known_error": "On oxides and halides with a U in our tests, it told rightly whether a magnet has a net moment or is an antiferromagnet in 158 of 184, missed measured ordered moments by 0.3 μB on average, and gave an order to 10 of 11 that really have none. Its competing phases and elements may have used one too. Put on one zero, their energies agreed within 0.13 meV per atom in nine of ten, but about one magnetic run in fifty ended in another state."}, "notes": ["The moments are spins alone, and a site's is that within a sphere whose radius is about 0.4 of its atom's shortest bond.", "A label such as O3 counts that element's sites, in the structure's order.", "In our tests on oxides, the gap in r²SCAN with a U missed measured ones by 0.5 eV on average, and was about as often too wide as too narrow."], "caution": "Some of these results are doubtful; see the notes after them.", "values": {"magnetic_order": "antiferromagnetic", "kind_of_order_is_decided_in_this_method": true, "net_moment_μB_per_formula_unit": 0.0, "site_moments_μB": {"Mn": [3.26, -3.26], "O3": [0.03, -0.03]}, "list_of_orders": [{"order": "the ground state's order (spins opposed in all of the Mn–Mn pairs at 2.75 Å, all at 3.16 Å, all at 6.19 Å and none at 10.08 Å)", "energy_meV_per_magnetic_atom": -59}, {"order": "spins opposed in all of the Mn–Mn pairs at 2.75 Å, all at 3.16 Å, all at 6.19 Å and all at 10.08 Å", "energy_meV_per_magnetic_atom": -59}, {"order": "spins opposed in all of the Mn–Mn pairs at 2.75 Å, half at 3.16 Å, all at 6.19 Å and none at 10.08 Å", "energy_meV_per_magnetic_atom": -58}, {"order": "spins opposed in all of the Mn–Mn pairs at 2.75 Å, half at 3.16 Å, none at 6.19 Å and all at 10.08 Å", "energy_meV_per_magnetic_atom": -58}, {"order": "parallel spins", "energy_meV_per_magnetic_atom": 0}]}, "structure": {"cell": {"a": 5.296, "b": 8.93, "c": 10.081, "beta": 97.83}, "sites": [["K", "2a", 0, 0, 0], ["Li", "2d", 0, 0.5, 0.5], ["Mn", "4h", 0, 0.1528, 0.5], ["Si", "8j", 0.0621, 0.3296, 0.2268], ["O", "4i", 0.1098, 0, 0.3969], ["O", "4i", 0.4528, 0, 0.8318], ["O", "8j", 0.106, 0.3212, 0.386], ["O", "8j", 0.2043, 0.2495, 0.8395]], "relaxed_in": "r²SCAN+U (U = 1.7 eV on Mn)", "starting_structure": "a measured one from the Crystallography Open Database"}, "ground_state": {"method": "r²SCAN+U", "program": "dft", "energy_above_hull_meV_per_atom": 0}, "notes_on_the_results": {"notes": ["By their coarse meshes of k-points, the list's energies can be several meV off.", "Spins are opposed in all of the Mn–Mn pairs at 2.73 Å and in all at 3.17 Å. The spins form alternating (010) layers, 1.7 to 2.7 Å apart.", "This is the lowest state found from 14 collinear starts. The list's distances and energies, per Mn, are from rougher runs with fewer k-points, on the structure relaxed from parallel spins. With the two compared states relaxed and with the full k-points, this state lies 60 meV per Mn below parallel spins. The list leaves out further states, from −58 up.", "The electrons with a U may settle in several states, and this is the lowest that a search found in this cell."]}}